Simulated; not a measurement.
{"formula": "LiZrSbS4", "space_group": "Imma", "property": "orbital make-up of the electronic states", "method": {"name": "r²SCAN, with Löwdin's projections of the states", "program": "our DFT code", "known_error": "In our tests on 61 crystals, our DFT code and VASP agreed within 0.05 eV on a centre and 1 point on a share nine times in ten, but another choice of orbitals often changes a share by 10 to 60% of itself, and typically moves a centre by 0.1 eV, or by 0.3 for an early metal's d and 0.7 for a metal's p."}, "notes": ["Our DFT code projects the states on free atoms' orbitals, made orthogonal by Löwdin's method, and our own script averages over energy, so counts and shares are approximate.", "A shell's centre is the mean energy of the middle 80% of its filled states, over all its element's atoms, and its marks are the means around their 10% and 90% points. Its count includes its share of the bonds, so a formally empty shell has one too.", "Energies are from the valence-band top, and states are counted down to −17 eV. A shell may have gaps between its marks, so its centre is a mean and needn't be a level. Weight in a distant band can pull a mark far out, and the centre too.", "The shares of the highest filled and the lowest empty state are means over any states that are degenerate with them. Those within 0.3 eV can differ, since a flatter band nearby can outweigh that state.", "The rest of the states lies in shells that aren't named, such as most elements' outer s, or in no orbital, as between the atoms. Most metals' empty p shells aren't projected on, so their neighbours' counts and shares take in part of that weight.", "These states are calculated without spin–orbit coupling, which would split Sb 5p."], "caution": "The crystal's structure or ground state is in some doubt; see the notes after the results.", "structure": {"cell": {"a": 7.527, "b": 7.728, "c": 11.105}, "sites": [["Li", "4e", 0, 0.25, 0.6262], ["Zr", "4c", 0.25, 0.25, 0.25], ["Sb", "4a", 0, 0, 0], ["S", "8h", 0, 0.0192, 0.2435], ["S", "8i", 0.2485, 0.25, 0.4803]], "relaxed_in": "r²SCAN", "starting_structure": "a calculated one from the Alexandria database"}, "values": {"filled_shells": {"Zr 4d": {"electrons_per_atom": 2.6, "centre_eV": null, "lower_mark_eV": null, "upper_mark_eV": -1.3}, "Sb 5s": {"electrons_per_atom": 1.9, "centre_eV": -8.3, "lower_mark_eV": -14.0, "upper_mark_eV": -0.8}, "Sb 5p": {"electrons_per_atom": 2.2, "centre_eV": null, "lower_mark_eV": null, "upper_mark_eV": -3.1}, "S 3p": {"electrons_per_atom": 4.7, "centre_eV": -3.21, "lower_mark_eV": -5.1, "upper_mark_eV": -1.6}}, "shares_within_0.3_eV_of_the_valence_band_top_percent": {"S 3p": 69, "Sb 5s": 21, "Zr 4d": 6, "Sb 5p": 2, "the rest": 2}, "shares_within_0.3_eV_of_the_conduction_band_bottom_percent": {"Zr 4d": 79, "S 3p": 12, "the rest": 9}, "shares_of_the_highest_filled_state_percent": {"S 3p": 77, "Sb 5s": 21, "the rest": 2}, "shares_of_the_lowest_empty_state_percent": {"Zr 4d": 80, "S 3p": 9, "the rest": 10}}, "ground_state": {"method": "r²SCAN", "program": "our DFT code", "energy_above_hull_meV_per_atom": 7, "magnetic_order": "none"}, "notes_on_the_results": {"notes": ["Part of Zr 4d lies far down, among the s bands, which pull its lower mark down to −11.0 eV, and can pull its centre too, which comes out at −4.08 eV, so neither is given as a value.", "Part of Sb 5p lies far down, among the s bands, which pull its lower mark down to −13.2 eV, and can pull its centre too, which comes out at −5.61 eV, so neither is given as a value.", "The remaining notes are on the crystal's structure and ground state.", "Without spin–orbit coupling, a narrow gap in r²SCAN of a compound of Sb, Te, Hg or Tl can be too wide as well as too narrow."]}, "run_times": {"this_property": ["Our DFT code, r²SCAN single point with density of states (14 atoms, 6×6×6 k-mesh, 10×10×10 k-mesh for the density of states): 69 s on 16 vCPUs (Intel Xeon)."]}}